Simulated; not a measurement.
{"formula": "SrLa3Te4", "space_group": "Cmmm", "property": "surface energy and work function", "of": {"face": "(0 1 0)", "terminations": ["SrLaTe2, with La2Te2 at 3.25 Å beneath it as cut", "La2Te2, with SrLaTe2 at 3.25 Å beneath it as cut"]}, "method": {"name": "r²SCAN+rVV10 on a slab", "program": "dft", "known_error": "In our r²SCAN tests, work functions were 0.2 eV too low on average and up to 0.7 (37 faces of 16 crystals), and five elements' mean surface energies within 21% of measurement; compounds' are untested."}, "notes": ["The surface stress is rough: in our test on one face of a metal, it went from 0.8 to 1.9 N/m with the mesh and the thickness.", "The cut breaks 7.1 La–Te (3.24 to 3.25 Å) and 2.4 Sr–Te (3.26 Å) bonds per nm², for the two new faces together.", "The slab's two sides differ, so its energy and stress are their means, and any pair of numbers is in the order of the terminations.", "The slab is bare and stoichiometric. A learned potential (PET-OMat) chose its cut and starting positions, from which r²SCAN+rVV10 relaxed it, with its middle held. A reconstruction may have been missed, and no other thickness was tried.", "The values leave out spin–orbit coupling."], "structure": {"cell": {"a": 9.214, "b": 12.999, "c": 4.58}, "sites": [["Sr", "2a", 0, 0, 0], ["La", "2b", 0.5, 0, 0], ["La", "4f", 0.25, 0.25, 0.5], ["Te", "4h", 0.251, 0, 0.5], ["Te", "4i", 0, 0.2504, 0]], "relaxed_in": "r²SCAN+rVV10", "starting_structure": "a calculated one from the Alexandria database", "slab": {"atoms": 16, "thickness_A": 13.0, "surface_cell": {"a": 4.58, "b": 9.21, "gamma": 90.0}}}, "values": {"mean_surface_energy_J_per_m2": 0.57, "work_function_eV": [2.51, 2.56], "mean_tensile_surface_stress_averaged_over_directions_N_per_m": 0.8, "outer_atoms_move_out_from_slab_middle_A": [{"Sr": -0.06, "La": -0.18, "Te": 0.14}, {"Te": 0.16, "La": -0.18}]}, "ground_state": {"method": "r²SCAN+rVV10", "program": "dft", "energy_above_hull_meV_per_atom": 26, "magnetic_order": "none"}, "run_times": {"this_property": ["The learned potential PET-OMat, first guess at the structure, which DFT may not use (8 atoms): 8 s on 4 vCPUs (Intel Xeon).", "The learned potential PET-OMat, screening and relaxations of candidate slabs, 3 runs (at most 112 atoms): from 29 s (1 face) to 96 s (13 faces) on 16 vCPUs, summing to 2.8 min.", "r²SCAN+rVV10 relaxation in a fixed cell, 5 runs (cell with vacuum): from 28 s (16 atoms, 32 k-points, 5 steps) to 2.5 min (32 atoms, 24 k-points, 5 steps) on 16 vCPUs, summing to 6.0 min.", "r²SCAN+rVV10 single point, 7 runs: from 24 s (8 atoms, 756 k-points) to 2.7 min (16 atoms, 432 k-points) on 16 vCPUs, summing to 9.4 min.", "r²SCAN+rVV10 single point, 3 runs: from 47 s (8 atoms, 720 k-points) to 2.2 min (32 atoms, 36 k-points, cell with vacuum) on 4 vCPUs (Intel Xeon 6975P-C), summing to 3.9 min.", "Together these used 5.1 vCPU-hours.", "These runs were for 5 cuts of its faces together."]}}